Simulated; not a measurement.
{"formula": "Cu2MgIn2S5", "space_group": "Cm", "property": "surface energy and band edges", "of": {"face": "(1 0 0)", "terminations": ["CuS, with InS at 1.94 Å, CuS at 3.90 Å and InS at 5.86 Å beneath it as cut", "MgS, with InS at 2.13 Å beneath it as cut"]}, "method": {"name": "r²SCAN on a slab", "program": "dft"}, "notes": ["The cut breaks 4.6 Cu–S (2.35 Å) and 4.6 Mg–S (2.41 Å) bonds per nm², for the two new faces together.", "The slab's two sides differ, so its energy and stress are their means, and any pair of numbers is in the order of the terminations.", "The slab is bare and stoichiometric. A learned potential (PET-OMat) chose its cut.", "The remaining notes are on the crystal's structure and ground state.", "r²SCAN puts Cu's and Ag's filled d levels too high, so such a compound's gap is typically 0.6 to 1.1 eV too narrow, and can close."], "caution": "Some of these results are doubtful; see the notes after them.", "structure": {"cell": {"a": 20.493, "b": 3.955, "c": 5.513, "beta": 105.53}, "sites": [["Cu", "2a", 0, 0, 0], ["Cu", "2a", 0.1956, 0, 0.1993], ["Mg", "2a", 0.4039, 0, 0.4137], ["In", "2a", 0.596, 0, 0.6058], ["In", "2a", 0.7974, 0, 0.8161], ["S", "2a", 0.0983, 0, 0.3319], ["S", "2a", 0.2946, 0, 0.5332], ["S", "2a", 0.4984, 0, 0.7833], ["S", "2a", 0.6975, 0, 0.9841], ["S", "2a", 0.904, 0, 0.1547]], "relaxed_in": "r²SCAN", "starting_structure": "a calculated one, made by putting other elements into a structure from the Materials Project or the Crystallography Open Database and relaxing it with the learned potential PET-OMat", "slab": {"atoms": 30, "thickness_A": 29.6, "surface_cell": {"a": 3.95, "b": 5.51, "gamma": 90.0}}}, "values": {"mean_surface_energy_J_per_m2": null, "ionisation_energy_eV": null, "electron_affinity_eV": null}, "ground_state": {"method": "r²SCAN", "program": "dft", "energy_above_hull_meV_per_atom": 23, "magnetic_order": "none"}, "notes_on_the_results": {"notes": ["As cut, the slab seems to have an electric field inside, from a polar cut or from charge that passes between its sides, and it wasn't relaxed. Another termination of this face needn't have one. Such a field tilts a slab's levels, and makes its energy depend on its thickness. So its figures are unreliable, and none is given as a value."], "on_the_method": {"known_error": "None applies, since it gives no value."}}, "run_times": {"this_property": ["The learned potential PET-OMat, first guess at the structure, which DFT may not use (10 atoms): 9 s on 4 vCPUs (Intel Xeon).", "The learned potential PET-OMat, screening and relaxations of candidate slabs, 5 runs (at most 128 atoms): from 34 s (1 face) to 6.3 min (15 faces) on 16 vCPUs, summing to 11 min.", "r²SCAN single point, 26 runs: from 10 s (20 atoms, 84 k-points) to 5.5 min (80 atoms, 42 k-points, cell with vacuum) on 16 vCPUs, summing to 50 min.", "r²SCAN single point, 2 runs (10 atoms, 192 k-points): 22 to 30 s each on 4 vCPUs (AMD EPYC).", "r²SCAN single point, 2 runs: 42 s (10 atoms, 162 k-points) and 2.1 min (60 atoms, 9 k-points, cell with vacuum) on 4 vCPUs.", "r²SCAN single point, 2 runs: 12 s (20 atoms, 84 k-points) and 43 s (10 atoms, 980 k-points) on 16 vCPUs (AMD EPYC).", "r²SCAN relaxation in a fixed cell (60 atoms, 6 k-points, cell with vacuum, 5 steps): 60 s on 16 vCPUs (AMD EPYC).", "r²SCAN relaxation in a fixed cell, 4 runs (cell with vacuum): from 85 s (60 atoms, 20 k-points, 5 steps) to 3.9 min (80 atoms, 20 k-points, 8 steps) on 16 vCPUs, summing to 9.8 min.", "r²SCAN single point with band energies, 2 runs (cell with vacuum): 2.0 min (90 atoms, 9 k-points, bands at 14 k-points) and 5.0 min (80 atoms, 42 k-points, bands at 17 k-points) on 16 vCPUs (AMD EPYC).", "r²SCAN single point with band energies, 2 runs (10 atoms, 100 k-points, bands at 1 k-point): 11 to 16 s each on 4 vCPUs.", "HSE06 single point, 3 runs: from 26 s (10 atoms, 100 k-points) to 5.5 min (60 atoms, 4 k-points, cell with vacuum) on 16 vCPUs, summing to 10 min.", "Together these used 24 vCPU-hours.", "These runs were for 8 cuts of its faces together."]}}